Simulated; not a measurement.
{"formula": "Zn2Sn3O8", "space_group": "P6_3mc", "property": "orbital make-up of the electronic states", "method": {"name": "r²SCAN, with Löwdin's projections of the states", "program": "our DFT code", "known_error": "In our tests on 61 crystals, our DFT code and VASP agreed within 0.05 eV on a centre and 1 point on a share nine times in ten, but another choice of orbitals often changes a share by 10 to 60% of itself, and typically moves a centre by 0.1 eV, or by 0.3 for an early metal's d and 0.7 for a metal's p."}, "notes": ["Our DFT code projects the states on free atoms' orbitals, made orthogonal by Löwdin's method, and our own script averages over energy, so counts and shares are approximate.", "A shell's centre is the mean energy of the middle 80% of its filled states, over all its element's atoms, and its marks are the means around their 10% and 90% points. Its count includes its share of the bonds, so a formally empty shell has one too.", "What a shell has below the lowest energy that is counted, as in the 2s bands of N, O and F, is left out, so its count can be short.", "In our tests against measurement (in arXiv:1505.05245 and arXiv:2007.11150), r²SCAN put the d states of Zn and Cd 1.6 to 3.2 eV too high.", "Energies are from the valence-band top, and states are counted down to −12 eV, or −17 for Zn 3d and Sn 5s. A shell may have gaps between its marks, so its centre is a mean and needn't be a level. Weight in a distant band can pull a mark far out, and the centre too.", "The shares of the highest filled and the lowest empty state are means over any states that are degenerate with them. Those within 0.3 eV can differ, since a flatter band nearby can outweigh that state.", "These states are calculated without spin–orbit coupling, which would split Sn 5p.", "The remaining notes are on the crystal's structure and ground state.", "The gap of an oxide of Zn, Cd, In or tetravalent Sn in r²SCAN is often half the real one."], "caution": "Some of these results are doubtful; see the notes after them.", "values": {"filled_shells": {"Zn 3d": {"electrons_per_atom": 10.0, "centre_eV": -4.06, "lower_mark_eV": -5.1, "upper_mark_eV": -2.1}, "Sn 5s": {"electrons_per_atom": 0.7, "centre_eV": -6.37, "lower_mark_eV": -7.6, "upper_mark_eV": -4.1}, "Sn 5p": {"electrons_per_atom": 0.9, "centre_eV": -3.75, "lower_mark_eV": -5.3, "upper_mark_eV": -1.9}, "O 2p": {"electrons_per_atom": 5.1, "centre_eV": -2.45, "lower_mark_eV": -5.6, "upper_mark_eV": -0.4}}, "shares_within_0.3_eV_of_the_valence_band_top_percent": {"O 2p": 86, "Zn 3d": 12, "the rest": 2}, "shares_within_0.3_eV_of_the_conduction_band_bottom_percent": {"Sn 5s": 35, "O 2p": 13, "Sn 5p": 1, "the rest": 51}, "shares_of_the_highest_filled_state_percent": {"O 2p": 84, "Zn 3d": 14, "the rest": 2}, "shares_of_the_lowest_empty_state_percent": {"Sn 5s": 36, "O 2p": 8, "Sn 5p": 1, "the rest": 55}}, "structure": {"cell": {"a": 6.249, "c": 9.31}, "sites": [["Zn", "2b", "1/3", "2/3", 0], ["Zn", "2b", "1/3", "2/3", 0.3648], ["Sn", "6c", 0.1641, 0.8359, 0.6609], ["O", "2a", 0, 0, 0.0473], ["O", "2b", "1/3", "2/3", 0.7789], ["O", "6c", 0.1661, 0.8339, 0.267], ["O", "6c", 0.484, 0.516, 0.5357]], "relaxed_in": "r²SCAN", "starting_structure": "a calculated one from the Materials Project"}, "ground_state": {"method": "r²SCAN", "program": "our DFT code", "energy_above_hull_meV_per_atom": 84, "magnetic_order": "none"}, "notes_on_the_results": {"notes": ["The rest of the states lies in shells that aren't named, such as most elements' outer s, or in no orbital, as between the atoms. At the conduction-band bottom it is so large that the named shells are a poor description. Most metals' empty p shells aren't projected on, so their neighbours' counts and shares take in part of that weight.", "The remaining notes are on the crystal's structure and ground state.", "Learned potentials relaxed some other structures of this formula and put them higher, and DFT didn't calculate them, so one may still be lower."]}, "run_times": {"this_property": ["Our DFT code, r²SCAN single point with density of states (26 atoms, 75 k-points, 600-point k-mesh for the density of states): 35 s on 16 vCPUs (AMD EPYC)."]}}